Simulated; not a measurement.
{"formula": "KAuH2", "space_group": "Pnma", "property": "relaxed structure and formation energy", "method": {"name": "r²SCAN", "program": "dft", "known_error": "On compounds other than oxides and halides in our tests, it missed measured formation enthalpies by 0.06 eV per atom and volumes by 1.6% on average. Its competing phases and elements may have used any of our builds. Put on one zero, their energies agreed within 0.13 meV per atom in nine of ten, but about one magnetic run in fifty ended in another state."}, "notes": ["The values with spin–orbit coupling rest on a further run, with no atom moved. All the others leave it out.", "The hull is built from a list of measured and predicted phases of these elements, in the same method. Most of those were relaxed by a learned potential and then loosely by DFT, which in a few left the potential's cell as it was.", "In our tests the cohesive energies of 22 transition metals missed by 0.4 eV per atom on average, and a compound carries its elements' errors in proportion.", "The formation energy leaves out zero-point energy, which matters with so much hydrogen.", "A label such as H1 counts that element's sites, in the structure's order.", "The formation energy is relative to bcc K, fcc Au and H₂ molecules.", "The gap in r²SCAN is typically 20 to 30% too narrow, by our tests.", "With spin–orbit coupling a gap in r²SCAN is usually too narrow, so it needn't be nearer the real one than the gap without."], "values": {"formation_energy_eV_per_atom": -0.287, "energy_above_hull_meV_per_atom": 22, "cohesive_energy_eV_per_atom": 2.52, "band_gap_eV": 2.6, "gap_is_direct": false, "least_direct_gap_eV": 2.89, "density_g_per_cm3": 5.07, "volume_Å3_per_atom": 19.49, "magnetic_order": "none", "formation_energy_with_spin_orbit_eV_per_atom": -0.285, "band_gap_with_spin_orbit_eV": 2.47, "least_direct_gap_with_spin_orbit_eV": 2.72, "dimensions_of_bonding": 3, "is_polar": false, "nearest_neighbours_Å": {"Au–H": 1.63, "K–H": 2.6}, "neighbours": {"K": "6 H at 2.60 to 2.96 Å", "Au": "2 H at 1.63 and 1.64 Å (174° apart)", "H1": "1 Au at 1.64 Å and 3 K (2 at 2.71 and 1 at 2.96 Å)", "H2": "1 Au at 1.63 Å and 3 K (1 at 2.60 and 2 at 2.75 Å)"}, "shortest_distances_of_other_pairs_Å": {"Au–Au": 3.19, "K–Au": 3.37}, "lowest_mixture_of_other_formulas": [{"formula": "KAuH3", "space_group": "I4/mmm", "share_of_atoms": 0.781, "formation_energy_eV_per_atom": -0.239, "structure_is_from": "OQMD"}, {"formula": "K2Au3", "space_group": "Immm", "share_of_atoms": 0.156, "formation_energy_eV_per_atom": -0.369, "structure_is_from": "the Materials Project"}, {"formula": "KH", "space_group": "Fm-3m", "share_of_atoms": 0.062, "formation_energy_eV_per_atom": -0.292, "structure_is_from": "the Materials Project"}], "energy_above_that_mixture_meV_per_atom": -25}, "structure": {"cell": {"a": 12.367, "b": 4.555, "c": 5.536}, "sites": [["K", "4c", 0.1383, 0.25, 0.021], ["Au", "4c", 0.4101, 0.25, 0.986], ["H", "4c", 0.3536, 0.25, 0.2547], ["H", "4c", 0.4545, 0.25, 0.7082]], "relaxed_in": "r²SCAN", "before_relaxation": {"source": "a calculated one from the Open Quantum Materials Database", "space_group": "Pnma", "cell": {"a": 12.516, "b": 4.515, "c": 5.539}, "sites": [["K", "4c", 0.1391, 0.25, 0.0086], ["Au", "4c", 0.4077, 0.25, 0.9782], ["H", "4c", 0.3485, 0.25, 0.2474], ["H", "4c", 0.4539, 0.25, 0.6984]]}}, "notes_on_the_results": {"notes": ["DFT reaches this structure both by itself and after a learned potential has taken the relaxation's first steps. No distortion of lower symmetry was looked for, except any that an order of spins or orbitals brings, so the crystal may be unstable against one.", "The crystal lies 22 meV per atom above another structure of this formula, one from our own calculations in space group I4/mcm. That structure has a formation energy of −0.310 eV per atom and 17.1 Å³ per atom, and is listed with 8 atoms in its primitive cell. On its own mesh of k-points, that structure's gap is 1.4 eV in r²SCAN.", "No moments survive from a start with parallel spins.", "The band gap is indirect, from Γ to a point near k = (0, 0.42, 0). The least direct gap lies at a point near k = (0, 0.37, 0). Here k is in the reciprocal axes of the conventional cell."]}, "run_times": {"relaxation_and_ground_state": ["The learned potential PET-MAD, first guess at the structure, which DFT may not use (16 atoms): 20 s on 4 vCPUs (AMD EPYC).", "r²SCAN single point, 4 runs (16 atoms): from 8 s (24 k-points) to 54 s (40 k-points, spin-polarised) on 4 vCPUs (Intel Xeon), summing to 98 s.", "r²SCAN relaxation, 3 runs (16 atoms): from 11 s (24 k-points, 4 steps) to 23 s (40 k-points, 10 steps) on 4 vCPUs (Intel Xeon), summing to 47 s.", "r²SCAN single point with band energies (16 atoms, 32 k-points, bands at 74 k-points): 15 s on 16 vCPUs (Intel Xeon).", "r²SCAN single point with band energies (16 atoms, 32 k-points, bands at 12 k-points): 12 s on 4 vCPUs (Intel Xeon).", "r²SCAN+SOC single point with band energies, 2 runs (16 atoms, 24 k-points): 10 s (with a search for the band edges over many further k-points) and 12 s (bands at 16 k-points) on 16 vCPUs (Intel Xeon).", "Together these used 22 vCPU-minutes."]}}